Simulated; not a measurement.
{"formula": "Co5ZnAl2B2", "space_group": "P4/mbm", "property": "altermagnetism and spin splitting", "method": {"name": "r²SCAN", "program": "The DFT code and BoltzTraP2 26.3.1", "known_error": "Its classing of a given order agreed with a second analysis for all 137 antiferromagnets in our tests, and r²SCAN overstated the largest splitting by 40% in the one metal that we set against photoemission (Yang et al., arXiv:2405.12575)."}, "notes": ["The remaining notes are on the crystal's structure and ground state.", "r²SCAN puts the magnetic metals Cr, Fe and Co too low in energy beside many of their compounds, so one that has been made can seem unstable, most of all where that element is among its competing phases."], "caution": "Some of these results are doubtful; see the notes after them.", "values": {"is_altermagnet": true, "largest_spin_moment_within_a_sphere_μB": 0.45, "wave_type": "d", "mean_splitting_in_the_top_1_eV_of_filled_states_eV": 0.023, "mean_splitting_in_the_bottom_1_eV_of_empty_states_eV": 0.033, "largest_splitting_in_those_filled_states_eV": 0.349, "largest_spin_polarisation_of_a_current_percent": 20, "is_clearly_below_other_sorts_of_order": false, "best_other_order_less_best_altermagnet_meV_per_magnetic_atom": 0.2}, "structure": {"cell": {"a": 8.48, "c": 2.784}, "sites": [["Co", "2c", 0, 0.5, 0.5], ["Co", "8j", 0.0705, 0.2186, 0.5], ["Zn", "2a", 0, 0, 0], ["Al", "4g", 0.1763, 0.6763, 0], ["B", "4g", 0.375, 0.875, 0]], "relaxed_in": "r²SCAN", "starting_structure": "a calculated one from the Alexandria database"}, "ground_state": {"method": "r²SCAN", "program": "dft", "energy_above_hull_meV_per_atom": 47, "magnetic_order": "antiferromagnetic", "kind_of_order_is_decided_in_this_method": false}, "notes_on_the_results": {"notes": ["In the calculated order, spins are opposed in all of the Co1–Co2 pairs at 2.46 Å and in none of the Co2–Co2 pairs at 2.53 Å. An element's sites are numbered as they come in the structure. The real crystal's pattern can be another.", "It is an altermagnet, of d-wave type. No translation or inversion takes one spin's atoms to the other's, but a fourfold rotation does. So the two spins' bands are split, with a sign that changes across two surfaces through Γ. Of the orders that were searched, the best that isn't an altermagnet lies within 4 meV per Co of it, which is too close to rank. That compares the best order of each sort on the structure and k-points of the search's rougher runs, and so leaves out what each gains by relaxing. An order that alternates from cell to cell is no altermagnet. For each of the 5 distinct ways to double the cell, the one that is most like this order was also run, with no atom moved from this order's own relaxed structure. The lowest of those, which alternates across the (100) planes, lies within 4 meV per Co of it, which is too close to rank. The energy that is given for the best other order counts the lowest of the doubled cells too.", "The splittings leave out spin–orbit coupling, and are between each band and the same band of the other spin at its k-point. A mean splitting is over a mesh of 1,009 k-points that is skewed to keep off the planes where symmetry allows no splitting. The largest splitting found in the top 1 eV of the filled states is 0.35 eV, between −0.38 and −0.03 eV from the Fermi level, at a point near k = (0.17, 0.17, 0.36). Bands are paired in order of energy, which understates a splitting where they cross. By BoltzTraP2, at 300 K and with one relaxation time for both spins, a current is polarised by up to 20%, one way along [1 1 0] and the other way along [1 −1 0]. Here k is in the reciprocal axes of the conventional cell.", "The remaining notes are on the crystal's structure and ground state.", "The magnetic order is undecided, since the lowest states are too close to rank with confidence. DFT often gives a metal weak moments that the real one lacks, so this one's may not be real."]}, "run_times": {"this_property": ["r²SCAN single point with band energies, 2 runs (20 atoms, 450 k-points, bands at 252 k-points, spin-polarised): 61 to 76 s each on 16 vCPUs (Intel Xeon).", "BoltzTraP2, band interpolation and Boltzmann transport for one spin (20 atoms, 14 bands, 188 irreducible k-points): 3 s on 16 vCPUs (AMD EPYC).", "r²SCAN single point, 9 runs (spin-polarised): from 34 s to 3.9 min (both of those: 40 atoms, 160 k-points) on 16 vCPUs (Intel Xeon), summing to 15 min.", "Together these used 4.7 vCPU-hours."]}}